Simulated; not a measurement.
{"material": "amorphous In₇₄Mg₂₆ oxide", "nominal_atomic_percent": {"In": 31.22, "Mg": 10.97, "O": 57.81}, "how_its_cells_were_made": "The learned potential PET-MAD-S 1.6 cooled 6 melts of about 100 atoms (starting temperature 3100 to 3600 K) at 72 to 670 K/ps, with its pressure corrected to DFT's, to 45% of their starting temperature, and then to 300 K in a few ps. VASP, in r²SCAN+rVV10 without spin, then relaxed each glass's atoms and volume at 0 K. Springs kept the hot anions from pairing. So fast a quench leaves more disorder than a real glass has, and the composition may really crystallise or unmix.", "cell": "Number 4 of 6. One cell's values scatter about the glass's.", "atoms_in_the_cell": {"In": 32, "Mg": 11, "O": 59}, "structure": {"method": "A learned potential's quench, last relaxed in r²SCAN+rVV10 by our DFT code.", "cubic_cell_side_angstrom": 10.951, "positions_angstrom": {"In": [[7.56, 10.25, 9.38], [8.98, 5.38, 4.8], [5.37, 2.8, 9.62], [5.01, 9.28, 7.71], [10.42, 10.8, 0.55], [7.9, 4.94, 9.82], [8.43, 8.63, 2.03], [3.31, 6.77, 10.06], [6.62, 4.99, 1.92], [6.64, 7.52, 10.67], [10.35, 10.65, 8.35], [10.32, 7.59, 10.32], [2.37, 8.82, 4.16], [6.51, 7.74, 4.82], [5.81, 5.62, 7.32], [2.61, 2.05, 4.34], [8.1, 10.84, 6.13], [4.12, 5.29, 4.09], [2.95, 3.91, 6.91], [5.38, 10.86, 3.69], [10.8, 4.94, 7.73], [0.71, 6.38, 1.92], [10.84, 3.24, 10.58], [2.33, 1.8, 9.23], [2.93, 4.09, 1.4], [6.25, 2.97, 4.51], [4.97, 10.26, 0.28], [2.84, 7.21, 6.91], [4.42, 7.63, 1.95], [2.41, 0.75, 1.26], [10.31, 8.3, 5.12], [2.01, 10.84, 6.42]], "Mg": [[8.7, 1.52, 2.8], [8.14, 2.07, 10.81], [2.18, 9.56, 9.82], [10.58, 2.23, 5.82], [10.91, 3.3, 2.64], [8.56, 7.2, 7.55], [5.23, 1.2, 6.71], [1.24, 5.75, 4.78], [10.92, 0.02, 3.55], [5.58, 2.14, 1.49], [8.28, 2.78, 7.47]], "O": [[7.09, 1.9, 6.07], [10.74, 5.04, 3.62], [9.09, 3.29, 9.42], [6.51, 10.86, 7.67], [3.85, 5.57, 8.24], [6.32, 0.99, 10.58], [1.55, 5.51, 6.77], [5.7, 6.48, 3.28], [5.13, 7.6, 6.52], [10.15, 7.64, 1.4], [3.45, 8.67, 0.42], [6.29, 8.83, 1.49], [2.5, 4.11, 4.7], [7.86, 6.04, 0.67], [5.77, 9.13, 9.64], [9.13, 0.53, 9.96], [1.45, 8.78, 6.15], [4.6, 1.59, 4.78], [4.88, 3.8, 2.58], [3.0, 6.84, 4.89], [1.11, 3.56, 8.83], [4.98, 6.25, 0.31], [9.53, 2.45, 1.24], [4.03, 2.35, 7.99], [7.44, 6.26, 6.08], [10.32, 1.89, 3.91], [8.42, 8.74, 10.65], [0.76, 7.62, 3.7], [6.77, 1.48, 2.97], [2.87, 6.0, 2.27], [9.18, 10.59, 2.24], [9.52, 1.18, 7.15], [3.68, 2.89, 10.85], [1.89, 10.94, 4.33], [9.59, 3.88, 6.39], [1.43, 0.08, 8.34], [9.64, 6.13, 9.0], [1.33, 6.74, 10.66], [8.5, 7.61, 3.91], [4.02, 10.6, 6.54], [7.01, 6.61, 8.79], [3.28, 0.19, 10.3], [0.79, 4.39, 1.1], [4.29, 9.05, 3.52], [3.17, 8.35, 8.6], [0.2, 9.46, 9.96], [6.75, 9.82, 4.86], [4.41, 0.57, 1.9], [10.08, 6.63, 6.25], [5.01, 4.34, 5.79], [1.99, 2.46, 2.43], [6.7, 3.48, 0.31], [1.63, 2.09, 6.25], [6.68, 3.83, 8.35], [8.82, 9.25, 7.7], [0.88, 1.42, 10.79], [0.99, 10.4, 1.91], [9.93, 10.27, 5.12], [7.67, 4.22, 3.6]]}}, "density": {"method": "The volume that VASP's r²SCAN+rVV10 gave after the learned potential's quench.", "known_error": "It was 4% from the measured density (root mean square) in 45 oxide glasses and dense films.", "g_per_cm3": 6.18}, "thermal_conductivity": {"method": "Calculated by the harmonic theory of Allen and Feldman, in r²SCAN+rVV10 without spin, by our plane-wave PAW DFT code. That relaxed the cell's atoms again at its volume, to 0.003 eV/Å, and found its force constants by perturbation theory, at 500 eV and Γ. They were interpolated to 4×4×4 wavevectors, with the long-ranged forces of the Born charges. A mode's diffusivity sums its couplings to the others by the heat flux, and we gave that sum's delta function a Gaussian's standard deviation of 1.1 meV, which is four spacings of the lower half of the modes. The modes have Bose–Einstein statistics, and the structure is frozen at every temperature. Anharmonicity, the long free paths of sound waves, any electrons' heat and a film's interfaces are left out.", "known_error": "It usually reads low, and it failed its check on films. For about 55 bulk oxide glasses at room temperature, it gave a median 0.8 of the measured value, and 0.65 to 1.1 for eight in ten. About a quarter of those were measured as diffusivities, which we multiplied by our own heat capacities. For 19 oxide and nitride films the median was 0.8 too, but that range was 0.5 to 1.6, and it predicted the changes between one laboratory's films no better than assuming none. In–Zn and In–Ga–Zn oxides read 0.45 to 0.75, and no oxide of Hf or Zr could be checked. Other temperatures are nearly unchecked, and the cold values can be much lower still, as Si₃N₄'s was at 100 K.", "at_300_k_w_per_m_k": 0.783, "along_x_y_and_z_at_300_k_w_per_m_k": [0.806, 0.748, 0.795], "by_temperature_w_per_m_k": {"100 K": 0.407, "150 K": 0.557, "200 K": 0.662, "250 K": 0.734, "300 K": 0.783, "400 K": 0.841, "500 K": 0.872, "600 K": 0.89}}, "dielectric_response": {"method": "Perturbation theory in r²SCAN+rVV10 by our DFT code, on a shifted 2×2×2 mesh, with the ions' part from the harmonic modes at Γ. One soft mode can dominate that part in a cell.", "known_error": "These weren't themselves checked against measurements. In 356 oxide cells both constants were a median 2% above those of a method in VASP, whose static constant erred by about 25% against measured oxides. That one was 1.6 to 1.8 times too high for five of nine films with much La or Zr, and only 0.4 to 0.6 of the four highest measured constants, those of Nb₂O₅, SrTa₂O₆, LaLuO₃ and a bismuth borate.", "electronic_dielectric_constant": 4.21, "static_dielectric_constant": 13.7, "mean_born_charges_e": {"In": 3.19, "Mg": 2.07, "O": -2.11}}, "notes_on_the_results": {"remarks": ["3 of the 6 melts showed Bragg peaks at first, and ended amorphous only when cooled again, faster."]}, "run_times": ["r²SCAN+rVV10 relaxation, perturbation theory with a field and Allen–Feldman sums in our DFT code (102 atoms): 633 s on 16 vCPUs (AMD EPYC)."]}